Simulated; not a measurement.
{"formula": "Ca0.125Sr0.875SnO3", "space_group": "Pnma", "property": "random alloy", "of": {"alloy": "Ca1-xSrxSnO3", "x": 0.875}, "method": {"name": "r²SCAN on a special quasirandom cell of 120 atoms, at 0 K and without the entropy of mixing; the gap is HSE06's without spin–orbit coupling, self-consistent on one k-point, plus what a dense mesh adds in the end members, and with degenerate band edges averaged", "program": "The DFT code, and icet 4.0 for the arrangement", "known_error": "In our tests on 31 oxides and halides of Zn, Cd, Ga, In, Ge, Sn or Sb, HSE06's gap was nearly always narrower than the measured one, by 0.55 eV on average."}, "notes": ["In our tests two codes' mixing energies differed by up to 1.3 meV per atom, which here would be 0.06 eV in the interaction parameter.", "The cell holds only 3 Ca atoms, so it is a rough stand-in for a random alloy, above all for the bowing.", "The formation energy is relative to fcc Sr (ferromagnetic in r²SCAN, unlike the real metal; the moments lower that metal by about 8 meV per Sr atom), fcc Ca, grey Sn and O₂ molecules.", "Coordinates of k are in the reciprocal axes of the conventional cell."], "structure": {"cell": {"a": 5.726, "b": 8.065, "c": 5.698}, "sites": [[{"Ca": 0.125, "Sr": 0.875}, "4c", 0.0306, 0.25, 0.493], ["Sn", "4a", 0, 0, 0], ["O", "4c", 0.4832, 0.25, 0.5725], ["O", "8d", 0.2158, 0.5383, 0.7152]], "relaxed_in": "r²SCAN", "starting_structure": "one between the relaxed CaSnO3 and SrSnO3, both begun in the structure of CaSnO3, which is a measured one from the Crystallography Open Database"}, "values": {"band_gap_eV": 3.6, "band_gap_with_spin_orbit_eV": 3.6, "gap_type": "indirect", "valence_top_at": "zone-boundary point k = (0.5, 0, 0.5)", "conduction_bottom_at": "Γ", "least_direct_gap_eV": 3.66, "bowing_at_this_x_eV": 0.14, "end_members_gaps_in_this_structure_eV": {"CaSnO3": 4.19, "SrSnO3": 3.53}, "mixing_energy_meV_per_atom": 4.7, "interaction_parameter_eV_per_shared_site": 0.216, "formation_energy_eV_per_atom": -2.479, "density_g_per_cm3": 6.27, "volume_Å3_per_atom": 13.16, "volume_above_vegards_law_percent": 0.1}, "ground_state": {"method": "r²SCAN", "program": "dft", "energy_above_hull_meV_per_atom": 5}, "notes_on_the_results": {"notes": ["The structure is the supercell's average, in CaSnO3's symmetry, and the atoms lie up to 0.14 Å from its sites. A learned potential took the relaxation's first steps, and DFT finished it."]}, "run_times": {"this_property": ["r²SCAN single point, 3 runs (20 atoms): from 10 s (36 k-points, spin-polarised) to 52 s (150 k-points) on 4 vCPUs, summing to 72 s.", "r²SCAN relaxation (20 atoms, 36 k-points, 5 steps): 17 s on 4 vCPUs (Intel Xeon).", "r²SCAN single point with band energies (20 atoms, 36 k-points, bands at 71 k-points): 7 s on 16 vCPUs (AMD EPYC).", "r²SCAN single point with band energies (20 atoms, 36 k-points, bands at 8 k-points): 17 s on 4 vCPUs (Intel Xeon).", "r²SCAN+SOC single point with band energies (20 atoms, 24 k-points, bands at 13 k-points): 12 s on 16 vCPUs (AMD EPYC).", "The learned potential PET-MAD, first guess at the structure, which DFT may not use (20 atoms): 12 s on 4 vCPUs (Intel Xeon).", "r²SCAN single point, 5 runs (20 atoms): from 9 s (48 k-points) to 23 s (36 k-points, spin-polarised) on 4 vCPUs, summing to 82 s.", "r²SCAN relaxation, 2 runs (20 atoms): 14 s (24 k-points, 5 steps) and 21 s (36 k-points, 4 steps) on 4 vCPUs (AMD EPYC).", "r²SCAN relaxation (120 atoms, 2×2×2 k-mesh, 4 steps): 73 s on 16 vCPUs (AMD EPYC).", "r²SCAN single point with band energies, 2 runs: 12 s (20 atoms, 36 k-points, bands at 72 k-points) and 30 s (120 atoms, 1 k-point, bands at 4 k-points) on 16 vCPUs (AMD EPYC).", "r²SCAN single point with band energies, 3 runs (20 atoms): from 5 s (6 k-points, bands at 4 k-points) to 13 s (36 k-points, bands at 18 k-points) on 4 vCPUs (AMD EPYC), summing to 26 s.", "The learned potential PET-MAD, relaxations of the shaken end members, with the choice of their supercell (120 atoms): 46 s on 4 vCPUs (Intel Xeon).", "HSE06 single point with band energies, 4 runs (20 atoms, bands at 4 k-points): from 12 s (24 k-points) to 37 s (6 k-points) on 16 vCPUs (AMD EPYC), summing to 96 s.", "icet and the learned potential PET-MAD, search for a special quasirandom structure, and its relaxation to start DFT from (120 atoms): 35 s on 4 vCPUs (Intel Xeon).", "r²SCAN+SOC single point with band energies, 2 runs (20 atoms, 6 k-points, bands at 4 k-points): 13 to 20 s each on 4 vCPUs (AMD EPYC).", "HSE06 single point with unfolded bands (120 atoms, 1 k-point, bands at 4 k-points): 47 min on 16 vCPUs (AMD EPYC).", "Together these used 14 vCPU-hours.", "Of these, the runs added for a random alloy's supercell (methods run: r²SCAN, a learned potential, HSE06, r²SCAN+SOC) used 14 vCPU-hours.", "A calculation may also rest on runs that weren't added for it.", "Its runs, timed or not, include those on its pure end members."]}}